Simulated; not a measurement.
{"formula": "Nd2W2O9", "space_group": "P2_1/c", "property": "Bader charges", "method": {"name": "r²SCAN, with Bader's analysis of the density", "program": "our DFT code", "known_error": "In our tests on ten compounds of lanthanides with 4f in the core, our DFT code's charge on the lanthanide was 0.03 to 0.08 e higher than VASP's, and no other element's differed by more."}, "notes": ["Sites are numbered by element in the order of the structure's list, and are given only where an element's atoms differ by 0.05 e or more.", "A Bader charge is not an oxidation state: in a salt it's usually smaller, and in an alloy it also counts how the atoms share the space.", "Our own script averages the atoms' charges, and gives any maximum of the density on a bond between two like atoms of a non-metal or metalloid to those atoms.", "The values leave out spin–orbit coupling.", "The remaining notes are on the crystal's structure and ground state.", "Nd is calculated as trivalent, with its 4f electrons held in the core, so their moment and levels are left out. Its PAW file is pslibrary's, regenerated with an added f projector that was set by agreement with VASP.", "The gap in r²SCAN is usually too narrow, but the 4f levels that are left out, above all Pr's and Tb's, can really lie inside a wide gap, and make the real one narrower still.", "The ground state's values with spin–orbit coupling are our DFT code's without it, plus the changes that VASP finds in r²SCAN, since our DFT code can't add it with our PAW files that hold 4f electrons in the core."], "structure": {"cell": {"a": 7.654, "b": 9.885, "c": 9.273, "beta": 107.41}, "sites": [["Nd", "4e", 0.2172, 0.046, 0.4277], ["Nd", "4e", 0.2723, 0.0539, 0.8456], ["W", "4e", 0.0751, 0.7251, 0.4638], ["W", "4e", 0.4295, 0.7472, 0.263], ["O", "4e", 0.0065, 0.0964, 0.1769], ["O", "4e", 0.0532, 0.1059, 0.6068], ["O", "4e", 0.0884, 0.2093, 0.9286], ["O", "4e", 0.2381, 0.6349, 0.1419], ["O", "4e", 0.2412, 0.6893, 0.8609], ["O", "4e", 0.2705, 0.6226, 0.5776], ["O", "4e", 0.4004, 0.2178, 0.3374], ["O", "4e", 0.4544, 0.0911, 0.658], ["O", "4e", 0.4887, 0.1203, 0.0947]], "relaxed_in": "r²SCAN", "starting_structure": "a measured one from the Crystallography Open Database"}, "values": {"mean_charges_e": {"Nd": 2.31, "W": 3.11, "O": -1.2}, "charges_of_unlike_sites_e": {"O1": -1.15, "O2": -1.29, "O3": -1.18, "O4": -1.24, "O5": -1.25, "O6": -1.16, "O7": -1.19, "O8": -1.24, "O9": -1.13}, "mean_basin_volumes_Å3": {"Nd": 16.0, "W": 8.9, "O": 13.1}}, "ground_state": {"method": "r²SCAN", "program": "our DFT code", "energy_above_hull_meV_per_atom": 0, "magnetic_order_without_4f_moments": "none"}, "run_times": {"this_property": ["Our DFT code, r²SCAN single point with Bader charges (52 atoms, 60 k-points): 64 s on 16 vCPUs (AMD EPYC)."]}}